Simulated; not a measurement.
{"property": "core-level binding energies and their shifts (XPS)", "surface": "bare Si₀.₅Ge₀.₅(100), with buckled dimers (p(2×2))", "species": "N2H4 (hydrazine), adsorbed whole. 1 of its N is bonded to 1 Si of the surface.", "structure_from": "r²SCAN+rVV10 in our DFT code relaxed it, after a search with a learned potential. It's the lowest structure found in which the adsorbate stays whole, and its reactions, which may lead lower, weren't searched for. In that functional it lies at -1.83 eV from the clean slab and the free adsorbate.", "series": ["Core levels after adsorption of N2H4 on the bare (100) faces of group IV, changing the crystal", "Core levels after adsorption of N2H4 on Si₀.₅Ge₀.₅(100), changing how the surface is ended"], "slab": "The slab was cut from the bulk crystal, with 7 atomic layers and an H-capped back. The lowest 2 layers and their H are held. Here its cell has 28 Si, 28 Ge, 20 H and 2 N in all, on 1.22 nm², which makes 0.82 of the added species per nm². The alloy is one random arrangement, with each layer half Ge and every dimer Si–Ge, whereas Ge gathers at a real face.", "definition": "A binding energy is the energy that takes one electron out of that atom's core shell, with the other electrons relaxed and the nuclei held, as in the main line of an X-ray photoelectron spectrum (XPS). It counts from the clean face's vacuum level, with the substrate's own lines held where they are on the clean face, as spectra are aligned in practice. A measured spectrum counts from the sample's Fermi level, and so lies several eV lower, so it's the distances between the lines here, the substrate's included, that compare with one. A shift is this line less the other, so that a positive one is a higher binding energy. Its initial-state part is the change in the depth of the shell's Kohn–Sham level without a hole, and its final-state part is the rest, which is negative where the hole is better screened. Satellites, multiplets and vibrations are left out.", "method": "Plane-wave PAW DFT in VASP 6.6.1, in r²SCAN, HSE06 and PBEsol, all on that one structure, with a cutoff of 450 eV, real-space projectors, Gaussian smearing of 0.05 eV, a shifted 2×2 mesh, and the Coulomb kernel cut off across the vacuum. The PAW files are Si_GW, Ge_d, H and N_GW. Each energy is the difference of two self-consistent total energies, with and without the hole (ΔSCF). The hole is spherical and has no spin, and the rest of the core is frozen. The runs have no spin. The electron leaves the slab. Our own classical correction turns the thin slab, with a hole in every cell, into a thick solid with one hole. It treats the hole as a charge in a layered dielectric (after Komsa and Pasquarello, Phys. Rev. Lett. 110, 095505, 2013), whose permittivity is the slab's own answer to a field in r²SCAN. With a hole the bands' fillings are held, with few or no empty bands, so VASP's warnings of too few bands and of their order are expected. The energy is minimised until a step gains under 3 meV, or for at most 16 steps (twice, if those still gain over 30), in PBEsol from the ground state's orbitals, and then in each other functional from the last one's. That aims at the state which grows out of the ground state, though where the hole pulls an empty level down, electrons can drift into it. Ge's 3d shell is in the valence, so a hole in its 3p shell stands in for one in 3d. HSE06 took one point of that mesh, plus r²SCAN's change from there to the whole mesh. Charges are Bader's, from critic2, and count the hole's own. They're only a rough guide to a shift, since a hole makes its atom's basin swell, and the border between two atoms of one element moves easily. So a species' gain of Bader electrons overstates what the hole draws from the slab, most of all where its atom is bonded to the surface. A bond here is a distance within about 0.4 Å of the sum of two covalent radii.", "scale": "The calculation gives only differences, so each functional is made to match one measured line of each element, which no shift depends on: N 1s at 405.52 eV in NH3 gas (as given by Jana and Herbert, 2023); Si 2p3/2 at 107.1 eV in SiH4 gas (our estimate from the 107.3 eV that Ozaki et al., 2016 give for Si 2p, which we take for the doublet's centre); Ge 3d5/2 at 36.85 eV in GeH4 gas (our estimate from the unresolved doublet's 36.9 eV in Perry and Jolly, 1973, on a later calibration).", "known_errors": "Our lab check was on bare and ended faces of Si, Ge, diamond and SiC, small organic molecules on Si and Ge, and bare III–V faces. r²SCAN missed 31 measured shifts between two lines of one element in one sample by 0.12 eV on average, or 25% of their mean size (HSE06 by 0.12 eV and PBEsol by 0.14 eV), and by 0.6 at most, and had the right sign in 24 of the 25 of 0.2 eV or more. It missed 6 distances between lines of unlike elements by 0.17 eV on average, or 0.06% (HSE06 by 0.16 eV and PBEsol by 0.24 eV), and by 0.3 at most. In a change of those from one species or surface to another it missed by 0.23 eV, or 25% of the changes' mean size. That met our own marks. On the molecules by which we chose the PAW files, r²SCAN's shifts differed on average from those of all-electron PySCF, whose whole core relaxes, by 0.04 eV for N (1%; 8 molecules; 0.02 eV in the final-state part alone), 0.18 eV for Si (7%; 6 molecules; 0.11 eV in the final-state part alone) and 0.04 eV for Ge (1%; 5 molecules; 0.10 eV in the final-state part alone). In tests on a few insulators and semiconductors, a line moved by 0.03 eV on average and 0.16 at most with the holes twice as far apart, at the same coverage (21 holes, in PBEsol); by 0.03 eV on average and 0.10 at most with a thicker slab (9 holes, in PBEsol); by 0.01 eV on average and 0.08 at most with a finer k-mesh (15 holes, in PBEsol); by 0.03 eV on average and 0.13 at most with a cutoff of 600 eV and exact projectors (9 holes, in r²SCAN). Between our thin slabs of one compound, the distance of the substrate's own lines from each other varies by up to about 0.4 eV (0.7 in SrTiO₃). No shift of a surface species from a free molecule was checked against measurements, and such a one also has the error of the face's vacuum level. The lines are for this coverage, and include the field of the species in the other cells. In three PBEsol tests outside metals, a quarter of the coverage moved a line by 0.14 to 0.37 eV, or 14 to 27% of the species' change to the vacuum level. A line also depends on its structure: bonds 0.02 Å shorter moved one molecule's Hf 4f by 0.22 eV.", "substrate": {"about": "Its own lines are of a hole on one atom near the clean slab's middle, which is only 4 Å under its outermost atoms, moved by their initial-state shifts to the mean of that element's atoms there.", "binding_energy_eV": {"Si 2p3/2": {"r²SCAN": 104.21, "HSE06": 104.23, "PBEsol": 104.29}, "Ge 3d5/2": {"r²SCAN": 33.92, "HSE06": 33.94, "PBEsol": 33.93}}, "standard_deviation_of_those_atoms'_levels_in_r²SCAN_eV": {"Si": 0.13, "Ge": 0.08}, "electronic_permittivity_in_the_slab's_middle_in_r²SCAN": 13.9, "change_of_the_vacuum_level_from_the_clean_face's_in_r²SCAN_eV": -0.45}, "lines": [{"line": "N 1s", "atom": "N1", "which_is": "N in N2H4, bonded to 2 H and N, and to Si of the surface", "atoms_like_it_with_itself": 1, "bond_lengths_ang": {"H": [1.02, 1.02], "N": [1.46], "surface Si": [1.94]}, "height_over_the_clean_face's_outermost_heavy_atom_ang": 1.1, "binding_energy_eV": {"r²SCAN": 406.99, "HSE06": 407.0, "PBEsol": 406.85}, "shifts": [{"from": "free N2H4's N bonded to 2 H and N", "eV": {"r²SCAN": 1.03, "HSE06": 1.01, "PBEsol": 0.85}, "initial-state_part_in_r²SCAN_eV": 3.95, "final-state_part_in_r²SCAN_eV": -2.92}], "in_r²SCAN": {"bader_charge_without_and_with_the_hole_e": [-1.04, -1.11], "species'_gain_of_bader_electrons_with_the_hole": 0.28, "correction_for_the_hole's_images_already_included_eV": 2.46}}, {"line": "N 1s", "atom": "N2", "which_is": "N in N2H4, bonded to 2 H and N", "atoms_like_it_with_itself": 1, "bond_lengths_ang": {"H": [1.02, 1.02], "N": [1.46]}, "height_over_the_clean_face's_outermost_heavy_atom_ang": 2.1, "doubt": "Its energy was slow to settle, probably as electrons drifted into a level that the hole pulls down. So every functional's value may include some or all of that transfer, and a measured line may be split, or lie higher. ", "binding_energy_eV": {"r²SCAN": 405.45, "HSE06": 405.49, "PBEsol": 405.29}, "shifts": [{"from": "free N2H4's N bonded to 2 H and N", "eV": {"r²SCAN": -0.51, "HSE06": -0.5, "PBEsol": -0.71}, "initial-state_part_in_r²SCAN_eV": 2.12, "final-state_part_in_r²SCAN_eV": -2.63}], "in_r²SCAN": {"bader_charge_without_and_with_the_hole_e": [-0.74, -0.93], "species'_gain_of_bader_electrons_with_the_hole": 0.35, "correction_for_the_hole's_images_already_included_eV": 2.57}}, {"line": "Si 2p3/2", "atom": "Si3", "which_is": "surface Si bonded to 2 Si and Ge, and to N of the species", "atoms_like_it_with_itself": 1, "bond_lengths_ang": {"Si": [2.36, 2.36], "Ge": [2.51], "species N": [1.94]}, "height_over_the_clean_face's_outermost_heavy_atom_ang": -0.7, "binding_energy_eV": {"r²SCAN": 104.77, "HSE06": 104.83, "PBEsol": 104.8}, "shifts": [{"from": "the substrate's own line", "eV": {"r²SCAN": 0.56, "HSE06": 0.6, "PBEsol": 0.51}, "initial-state_part_in_r²SCAN_eV": 0.38, "final-state_part_in_r²SCAN_eV": 0.18}], "in_r²SCAN": {"bader_charge_without_and_with_the_hole_e": [0.31, -0.47], "correction_for_the_hole's_images_already_included_eV": 2.24}}], "agreement_of_the_functionals": {"shifts_whose_sign_they_agree_on": 3, "shifts_whose_sign_they_disagree_on": 0, "their_mean_span": "0.16 eV, or 23% of the shifts' mean size"}, "clean_face's_top_atoms'_binding_energies_in_r²SCAN_eV": ["Si bonded to 3 Ge, 0.9 Å deep: 104.36", "Si bonded to Si and 2 Ge, 0.9 Å deep: 104.31", "Si bonded to 2 Si and Ge, 0.9 Å deep: 104.28", "Si bonded to Si and 3 Ge, 1.6 Å deep: 104.17"], "structure": {"about": "In Å, with z along the outward normal. The atoms with lines are numbered, and the rest of the species and the slab's nearest atoms follow.", "cell_ang": [[11.067, 0.0, 0.0], [0.0, 11.067, 0.0], [0.0, 0.0, 22.0]], "atoms": ["N1 0.00 0.00 0.00", "N2 -0.35 -0.98 1.03", "Si3 0.51 -0.68 -1.75", "H -0.79 0.64 -0.07", "H 0.77 0.57 0.38", "H 0.45 -1.63 1.04", "H -1.12 -1.52 0.63", "Si -1.42 -1.66 -2.67", "Si 1.45 1.21 -2.80", "Ge 2.32 -2.29 -1.11", "Ge -2.44 -3.34 -1.16", "Ge 3.06 2.08 -1.12", "Ge -0.10 -2.87 -4.24", "Si 2.70 -0.13 -4.27"]}, "run_times": ["the ground state of a slab in VASP, in PBEsol and then r²SCAN, with its answer to a field (78 atoms): 653 s on 16 vCPUs (Intel Xeon).", "the ground state of a slab in VASP, in PBEsol and then r²SCAN and then HSE06 (78 atoms): 1,219 s on 16 vCPUs (AMD EPYC).", "a core hole of a slab in VASP, in PBEsol and then r²SCAN, 3 runs (78 atoms): 352 to 1,276 s each on 16 vCPUs (AMD EPYC, Intel Xeon).", "a core hole of a slab in VASP, in PBEsol and then r²SCAN and then HSE06, 3 runs (78 atoms): 665 to 1,221 s each on 16 vCPUs (AMD EPYC, Intel Xeon)."]}